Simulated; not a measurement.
{"formula": "Ba2SrSbN", "space_group": "P4/mmm", "property": "orbital make-up of the electronic states", "method": {"name": "r²SCAN+rVV10, with Löwdin's projections of the states", "program": "our DFT code", "known_error": "In our tests on 61 crystals, our DFT code and VASP agreed within 0.05 eV on a centre and 1 point on a share nine times in ten, but another choice of orbitals often changes a share by 10 to 60% of itself, and typically moves a centre by 0.1 eV, or by 0.3 for an early metal's d and 0.7 for a metal's p."}, "notes": ["Our DFT code projects the states on free atoms' orbitals, made orthogonal by Löwdin's method, and our own script averages over energy, so counts and shares are approximate.", "A shell's centre is the mean energy of the middle 80% of its filled states, over all its element's atoms, and its marks are the means around their 10% and 90% points. Its count includes its share of the bonds, so a formally empty shell has one too.", "What a shell has below the lowest energy that is counted, as in the 2s bands of N, O and F, is left out, so its count can be short.", "Energies are from the Fermi level, and states are counted down to −12 eV, or −17 for Ba 5p and Sb 5s. A shell may have gaps between its marks, so its centre is a mean and needn't be a level. Weight in a distant band can pull a mark far out, and the centre too.", "Densities of states are of both spins, and are converged to about 5%, except beside narrow peaks and in dips. Those at the Fermi level are averaged over about 0.1 eV, so beside a steep edge they take in its tail.", "The rest of the states lies in shells that aren't named, such as most elements' outer s, or in no orbital, as between the atoms. Most metals' empty p shells aren't projected on, so their neighbours' counts and shares take in part of that weight.", "The empty d shells of Ba and Sr are projected on for the shares, and not for the counts.", "The d shells of Ba and Sr are wide enough to take in part of the neighbours' states, so their weight at the Fermi level can be too high.", "These states are calculated without spin–orbit coupling, which would split Ba 5p and Sb 5p."], "caution": "The crystal's structure or ground state is in some doubt; see the notes after the results.", "structure": {"cell": {"a": 5.467, "c": 5.22}, "sites": [["Ba", "2e", 0, 0.5, 0.5], ["Sr", "1a", 0, 0, 0], ["Sb", "1c", 0.5, 0.5, 0], ["N", "1b", 0, 0, 0.5]], "relaxed_in": "r²SCAN+rVV10", "starting_structure": "a calculated one from the Alexandria database"}, "values": {"filled_shells": {"Ba 5p": {"electrons_per_atom": 6.0, "centre_eV": -13.52, "lower_mark_eV": -14.1, "upper_mark_eV": -12.4}, "Sb 5s": {"electrons_per_atom": 1.8, "centre_eV": -8.64, "lower_mark_eV": -8.8, "upper_mark_eV": -8.6}, "Sb 5p": {"electrons_per_atom": 4.8, "centre_eV": -1.85, "lower_mark_eV": -2.5, "upper_mark_eV": -1.4}, "N 2p": {"electrons_per_atom": 4.8, "centre_eV": -1.29, "lower_mark_eV": -2.2, "upper_mark_eV": -0.4}}, "states_at_the_fermi_level_per_eV_per_atom": 0.042, "mean_states_per_eV_per_atom_in_ranges_from_the_fermi_level": {"−1.5 to 0 eV": 0.61, "−0.3 to 0 eV": 0.17, "0 to 0.3 eV": 0.028, "0 to 1.5 eV": 0.22}, "shares_at_the_fermi_level_percent": {"N 2p": 64, "Ba 5d": 21, "Sr 4d": 4, "Sb 5p": 2, "the rest": 9}, "states_at_the_fermi_level_per_eV_per_atom_of_its_element": {"Ba 5d": 0.022, "Sr 4d": 0.008, "Sb 5s": 0.001, "Sb 5p": 0.004, "N 2p": 0.13}}, "ground_state": {"method": "r²SCAN+rVV10", "program": "our DFT code", "energy_above_hull_meV_per_atom": 64, "magnetic_order": "none"}, "notes_on_the_results": {"notes": ["Within 1.5 eV of the Fermi level the density of states, per eV and atom and averaged over about 0.1 eV, is highest (1.62) at the lower end of that range. Within 1.5 eV of the Fermi level it is lowest (0.024) at +0.10 eV.", "The remaining notes are on the crystal's structure and ground state.", "The ground state's bands, in r²SCAN+rVV10, touch or overlap only slightly, and that functional can close a real gap."]}, "run_times": {"this_property": ["Our DFT code, r²SCAN+rVV10 single point with density of states, 2 runs (5 atoms, 7×7×7 k-mesh, 1,872-point k-mesh for the density of states): 54 to 55 s each on 4 vCPUs (Intel Xeon).", "Of these, the runs added for the analysis of the shells (methods run: r²SCAN+rVV10) used 3.6 vCPU-minutes.", "Of these, the runs added for the analysis of the Fermi level (methods run: r²SCAN+rVV10) used 3.7 vCPU-minutes.", "A calculation may also rest on runs that weren't added for it."]}}